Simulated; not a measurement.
{"formula": "CoPt6Zn5", "space_group": "Immm", "property": "Bader charges", "method": {"name": "r²SCAN, with Bader's analysis of the density", "program": "our DFT code", "known_error": "In our tests on over 100 crystals, our DFT code's and VASP's mean charges of an element differed by 0.01 e in the median, and by about 0.3 e at most, in perchlorates, where our DFT code's match a calculation with all the electrons."}, "notes": ["A Bader charge is not an oxidation state: in a salt it's usually smaller, and in an alloy it also counts how the atoms share the space.", "Our own script averages the atoms' charges, and gives any maximum of the density on a bond between two like atoms of a non-metal or metalloid to those atoms.", "Electrons between the atoms, as in an electride, count as an atom's unless the density has a maximum there.", "The values leave out spin–orbit coupling.", "The remaining notes are on the crystal's structure and ground state.", "r²SCAN puts the magnetic metals Cr, Fe and Co too low in energy beside many of their compounds, so one that has been made can seem unstable, most of all where that element is among its competing phases.", "r²SCAN can give a metal moments that are too large, or that the real one lacks, and can choose the wrong order."], "values": {"mean_charges_e": {"Co": 0.64, "Pt": -0.66, "Zn": 0.67}, "mean_basin_volumes_Å3": {"Co": 10.2, "Pt": 18.1, "Zn": 10.0}}, "structure": {"cell": {"a": 4.017, "b": 6.988, "c": 12.036}, "sites": [["Co", "2a", 0, 0, 0], ["Pt", "4h", 0, 0.2472, 0.5], ["Pt", "8l", 0, 0.2509, 0.1666], ["Zn", "2d", 0.5, 0, 0.5], ["Zn", "4i", 0, 0, 0.3318], ["Zn", "4j", 0.5, 0, 0.1618]], "relaxed_in": "r²SCAN", "starting_structure": "a calculated one from the Alexandria database"}, "ground_state": {"method": "r²SCAN", "program": "our DFT code", "energy_above_hull_meV_per_atom": 15, "magnetic_order": "antiferromagnetic"}, "run_times": {"this_property": ["Our DFT code, r²SCAN single point with Bader charges (24 atoms, 288 k-points, spin-polarised): 2.3 min on 16 vCPUs (AMD EPYC)."]}}